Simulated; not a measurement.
{"title": "A matched pair for the selective deposition of Si: SiH₃Cl, with no inhibitor, on H-terminated Si and on SiO₂", "precursor": "SiH₃Cl [chlorosilane]", "series": ["Selective deposition: SiH₃Cl [chlorosilane], with no inhibitor, on two surfaces. The first is each member in turn, and the second is amorphous SiO₂ with 4.1 OH per nm²", "Selective deposition: each precursor, with no inhibitor, on two surfaces. The first is Si(100)-(2×1), with one H on each dimer atom, and the second is amorphous SiO₂ with 4.1 OH per nm²"], "method": "Plane-wave PAW DFT, on periodic slabs. Learned potentials quenched any glass and proposed the poses and paths, and r²SCAN+rVV10 refined the lowest, so it gives the structures, bond lengths and charges. The other functionals' energies are single points on those structures, with hybrids only where the slab has a gap. A lower pose or path may exist, and only a few sorts of first reaction were searched.", "known_errors": "Such calculations failed our test of whether they predict a measured selectivity. A kinetic rule, which we fixed beforehand, turned their energies into a call of growth on one surface, on the other, or with no selectivity. It was right for 22 of 50 published cases (44%), where always saying “no selectivity” is right for 25. Of the 25 selective cases it got 6 and had 3 backwards, and it called 9 of the other 25 selective. Where all the functionals agreed it was right for 19 of 38. On 24 further cases it got 11, as does that same guess. This tests the slabs, the energies and that rule together, and says nothing of any one energy's accuracy. The simpler comparisons of rates that are given here weren't tested themselves, and neither they nor the methods' agreement should be read as a forecast of whether or where a film grows. Each surface is one small, ideal patch, which is taken to stay as it is. A rate is that of the most reactive site that was found, however scarce, so a face with few such sites can seem as reactive as one with many. Steps, grain boundaries, dirt, later reactions, the precursor's decomposition in the gas and the growth of nuclei are left out, so a ratio of first steps' rates isn't a film's selectivity. This method's transition states missed our check against measurements: r²SCAN+rVV10 put 18 of 19, mostly of small molecules on silicon and metals, lower against the gas than experiments do, and was off by 0.38 eV on average (76% of their mean size, or 3.7 decades in a rate at 250 °C), and rev-vdW-DF2 by 0.30 eV (59%). A second check judged r²SCAN+rVV10's mean errors by pass marks that we fixed beforehand. Its measurements are mostly of small molecules, and its desorptions mostly of weakly bound ones, near 200 K. The 55 free-energy barriers to desorption from metals were 22% off, mostly too high, which passes, but is no better than guessing one value for all (rev-vdW-DF2 was 30% off, mostly too low, and misses). Without Au and Ag r²SCAN+rVV10's error is 32%, which would miss. The 31 on bare oxides and graphite were 18% off, which passes (rev-vdW-DF2 was 29% off, and misses). The 20 prefactors of desorption were 1.5 decades off, mostly too high, which only just passes, but is no better than guessing one value for all. The 16 free-energy barriers to a first reaction on metals were 26% off, mostly too low, which misses (rev-vdW-DF2 was 26% off, mostly too low, and misses). The 14 free-energy barriers to a layer's decomposition on metals were 51% off, mostly too high, which misses, and is no better than guessing one value for all (rev-vdW-DF2 was 50% off, and misses). The worst was four times too high, in a perfect layer that left its fragments no free site, and 3 more layers gave no value. The 10 chances that a precursor reacts at a collision were 4.2 decades off, too high in 8, which misses, and is no better than guessing one value for all (rev-vdW-DF2 was 4.0 decades off, too high in 8, and misses). About half of those references are our estimates from the dose that saturates a face, whereas the calculation is for its best site. The 12 chances that H₂ or CH₄ reacts at a collision with a metal were 1.6 decades off, too high in 12, which passes (rev-vdW-DF2 was 1.0 decades off, too high in 10, and passes). The 43 full layers' densities were 27% off, which misses. On metals the outcome was right for 42 of 43 molecules that react on heating, and 18 of 27 that leave whole, which misses. Another 5 of its slowest cases hadn't ended. No rate was checked for a precursor of Mo, Ru or Hf, on a native oxide, or for any precursor on a layer. Our H-terminated Si(100) is taken to keep all its H, but a dimer's loss of H₂ costs only 2.2 eV on average in r²SCAN+rVV10. So a hot face has some bare dimers, whose reactions are left out, and can outweigh those that are given. The SiO₂ slab isn't in its lowest form. The values here count from the slab as it was prepared, unless they say otherwise.", "definitions": "Energies are electronic ones, in eV, with no zero-point term. A binding energy, a top and a reaction energy count from the surface and the molecule apart, and are negative where they lie lower. A reaction's top is its highest saddle, or what stands in for one, and its products may lie higher still. Its barrier is that top above the whole molecule's bound state, as it's given. No barrier was searched between that state and the gas or a path's start, so the desorption barrier is taken as the binding's size. A reaction's values are those of the site where its path was followed, and its product may lie lower at another. A table of the fastest reaction's rates takes each method's own fastest at each temperature. A star marks what is bound to the surface, and ·H a molecule or ligand that has taken up a hydrogen.", "rates": {"about": "Rates are by transition-state theory, from each named method's energies on r²SCAN+rVV10's structures, with a value for each temperature. The spread is the range of the methods' logarithms. rev-vdW-DF2 and optB88-vdW are close kin, so their agreement shows little. Gases are ideal, with their translation, rigid rotation, symmetry number and spin. Calculated vibrations are r²SCAN+rVV10's harmonic ones, of the whole molecule and of the surface's light atoms that it engages. A small imaginary one counts as real, and any under 50 cm⁻¹ is raised to that. Estimated vibrations come from a rule of ours, which turns a gas's rigid motions into soft vibrations and is fitted to calculated ones, so their prefactors are only typical ones. On 919 calculated states, most of them outside that fit, it misses the free energy's thermal part by 12% on average (about 13-fold in a rate at 280 °C), and by far more with bulky ligands, so it's shifted to match a like calculated state where there is one. Every site is taken to cover 0.2 nm², to match the calculated one, to ignore its neighbours and to trap each molecule that strikes it while it's empty. Desorption follows from that by detailed balance. “At once” marks a constant over kT/h, about 10¹³ s⁻¹, where this theory fails and no spread is given. A reaction's rate is how fast an unreacted site is converted for good, if that were its only reaction. A product can fall back until its by-product leaves, or until a further step uses it up, which is assumed to take a second. Only the time that a site spends unreacted is counted, so a rate can exceed that step's. The rate includes the wait for a molecule, so it can't exceed the collisions, and methods that all reach that limit may still differ on the barrier. Tunnelling, other conformers and a weakly bound molecule's free gliding are left out, so the spread isn't the whole error. These are single steps on an ideal face, and not rates of growth.", "celsius": [400, 500, 600], "pressures_Pa": {"precursor": 10}}, "surfaces": {"H-terminated Si": {"is": "Si(100)-(2×1), with one H on each dimer atom", "note": "This is the flat monohydride, whereas a wafer that was last cleaned in HF is rougher and richer in H.", "slab's_band_edges_from_the_vacuum_eV": {"r²SCAN+rVV10": {"highest_filled": -5.24, "lowest_empty": -3.56}, "HSE06-D3(BJ)": {"highest_filled": -5.49, "lowest_empty": -3.37}}}, "SiO₂": {"is": "amorphous SiO₂ with 4.1 OH per nm²", "note": "This is one patch of 1.5 nm² of one glass, whose sites differ from each other and from other patches'. It has strained small rings, and hollows about 5 Å deep.", "slab's_band_edges_from_the_vacuum_eV": {"r²SCAN+rVV10": {"highest_filled": -8.15, "lowest_empty": -1.93}, "HSE06-D3(BJ)": {"highest_filled": -9.09, "lowest_empty": -1.75}}}}, "precursor_on_the_clean_surfaces": {"H-terminated Si": {"cell": "1.18 nm², 80 atoms before the gas, 2×2 k-points and 510 eV", "whole_molecule": {"held_by": "no bond or hydrogen bond, going by distances", "shortest_distances_Å": {"its Si to the face's H": 2.71}, "binding_energy_eV": {"r²SCAN+rVV10": -0.26, "rev-vdW-DF2": -0.26, "optB88-vdW": -0.34, "HSE06-D3(BJ)": -0.39, "ωB97M-V": -0.34, "spread": "0.13 eV (50%)"}, "vibrations": "calculated", "desorption": {"log10_rate_constant_per_second": {"r²SCAN+rVV10": ["at once", "at once", "at once"], "rev-vdW-DF2": ["at once", "at once", "at once"], "optB88-vdW": ["at once", "at once", "at once"], "HSE06-D3(BJ)": ["at once", "at once", "at once"], "ωB97M-V": ["at once", "at once", "at once"]}}}, "fastest_reaction_by_r²SCAN+rVV10_at_500_C": {"equation": "Si–H* + SiH₃Cl → Si–Cl* + SiH₄", "sort": "a swap of its Cl for the hydrogen of the face's Si–H", "lengths_at_its_top_Å": {"Si–H, parting": 1.66, "Si–Cl, forming": 2.66, "Si–H, forming": 1.62}, "barrier_eV": {"r²SCAN+rVV10": 1.71, "rev-vdW-DF2": 1.6, "optB88-vdW": 1.64, "HSE06-D3(BJ)": 1.72, "ωB97M-V": 1.85, "spread": "0.25 eV (15%)"}, "top_eV": {"r²SCAN+rVV10": 1.46, "rev-vdW-DF2": 1.34, "optB88-vdW": 1.3, "HSE06-D3(BJ)": 1.33, "ωB97M-V": 1.51, "spread": "0.21 eV (14%)"}, "reaction_energy_with_the_by_product_in_the_gas_eV": {"r²SCAN+rVV10": -0.06, "rev-vdW-DF2": -0.1, "optB88-vdW": -0.12, "HSE06-D3(BJ)": -0.1, "ωB97M-V": -0.06, "spread": "0.06 eV"}, "desorption_barrier_of_the_by_product_eV": {"r²SCAN+rVV10": 0.14, "rev-vdW-DF2": 0.14, "optB88-vdW": 0.2, "HSE06-D3(BJ)": 0.21, "ωB97M-V": 0.19, "spread": "0.07 eV (50%)"}, "vibrations": "calculated", "log10_prefactor_per_second_at_500_C": 12.8}, "log10_rate_of_the_fastest_reaction_per_site_per_second": {"r²SCAN+rVV10": [-9.6, -8.1, -6.9], "rev-vdW-DF2": [-8.8, -7.4, -6.3], "optB88-vdW": [-8.4, -7.1, -6.0], "HSE06-D3(BJ)": [-8.7, -7.3, -6.2], "ωB97M-V": [-10.1, -8.5, -7.3], "spread": [1.7, 1.4, 1.3]}, "other_reactions": [{"equation": "Si–H* + SiH₃Cl → Si–SiH₃* + HCl", "r²SCAN+rVV10": {"top_eV": 1.57, "reaction_energy_with_the_by_product_in_the_gas_eV": 0.62}}, {"equation": "Si–H* + SiH₃Cl → Si–SiH₂Cl* + H₂", "r²SCAN+rVV10": {"top_eV": 1.76, "reaction_energy_with_the_by_product_in_the_gas_eV": -0.22}}]}, "SiO₂": {"cell": "1.45 nm², 101 atoms before the gas, 1×1 k-points and 540 eV", "whole_molecule": {"held_by": "no bond or hydrogen bond, going by distances", "shortest_distances_Å": {"its Si to the face's O": 3.05}, "bader_charge_of_the_bound_molecule_e": 0.01, "binding_energy_eV": {"r²SCAN+rVV10": -0.55, "rev-vdW-DF2": -0.52, "optB88-vdW": -0.67, "HSE06-D3(BJ)": -0.64, "ωB97M-V": -0.6, "spread": "0.15 eV (27%)"}, "vibrations": "calculated", "desorption": {"log10_prefactor_per_second_at_500_C": 14.8, "log10_rate_constant_per_second": {"r²SCAN+rVV10": [11.9, 12.3, 12.6], "rev-vdW-DF2": [12.1, 12.5, 12.7], "optB88-vdW": [11.0, 11.5, 11.8], "HSE06-D3(BJ)": [11.2, 11.7, 12.0], "ωB97M-V": [11.5, 12.0, 12.3], "spread": [1.1, 1.0, 0.9]}}}, "fastest_reaction_by_r²SCAN+rVV10_at_500_C": {"equation": "O–H* + SiH₃Cl → O–SiH₃* + HCl", "sort": "exchange of its Cl with the face's O–H", "lengths_at_its_top_Å": {"O–H, parting": 0.97, "Si–Cl, parting": 2.35, "H–Cl, forming": 2.31, "Si–O, forming": 1.98}, "barrier_eV": {"r²SCAN+rVV10": 0.95, "rev-vdW-DF2": 1.01, "optB88-vdW": 1.08, "HSE06-D3(BJ)": 1.09, "ωB97M-V": 1.04, "spread": "0.14 eV (15%)"}, "top_eV": {"r²SCAN+rVV10": 0.4, "rev-vdW-DF2": 0.49, "optB88-vdW": 0.41, "HSE06-D3(BJ)": 0.44, "ωB97M-V": 0.44, "spread": "0.09 eV (22%)"}, "reaction_energy_with_the_by_product_in_the_gas_eV": {"r²SCAN+rVV10": -0.09, "rev-vdW-DF2": -0.05, "optB88-vdW": -0.13, "HSE06-D3(BJ)": -0.1, "ωB97M-V": -0.13, "spread": "0.08 eV"}, "desorption_barrier_of_the_by_product_eV": {"r²SCAN+rVV10": 0.43, "rev-vdW-DF2": 0.39, "optB88-vdW": 0.43, "HSE06-D3(BJ)": 0.42, "ωB97M-V": 0.35, "spread": "0.08 eV (19%)"}, "vibrations": "calculated", "log10_prefactor_per_second_at_500_C": 11.3}, "log10_rate_of_the_fastest_reaction_per_site_per_second": {"r²SCAN+rVV10": [-3.4, -2.8, -2.4], "rev-vdW-DF2": [-4.0, -3.4, -2.9], "optB88-vdW": [-3.4, -2.9, -2.4], "HSE06-D3(BJ)": [-3.7, -3.1, -2.7], "ωB97M-V": [-3.7, -3.1, -2.7], "spread": [0.6, 0.6, 0.5]}, "other_reactions": [{"equation": "O–H* + SiH₃Cl → O–SiH₂Cl* + H₂", "r²SCAN+rVV10": {"top_eV": 0.61, "reaction_energy_with_the_by_product_in_the_gas_eV": -0.93, "the_same_with_the_product_settled_to_a_lower_form_which_the_rates_do_not_use_eV": -1.14}}]}}, "comparison": {"about": "These are calculated steps on ideal slabs, and no forecast of whether or where a film grows, even where the methods agree. A rule that we built on such steps called 22 of 50 published cases of selective deposition rightly (44%), where always saying “no selectivity” gets 25. What follows comes from the same states as the rates above. The precursor's uptake is how often an empty site gains it for at least a second. Where the bound molecule stays that long, every collision is assumed to count, less any that a calculated saddle before that state turns back. Otherwise it's the collisions times the chance of its likeliest reaction that leaves its central atom there. It has a range where a product can fall back or carry that atom off, or where the whole molecule, if it ignored its neighbours, would fill most sites but leaves within a second, as the further step that uses that state up takes a second or no time. Where r²SCAN+rVV10 has a by-product leave within that second, its calculated exit is the further step, and gives no range.", "log10_of_the_precursor's_uptake_on_H-terminated Si_over_that_on_SiO₂": {"r²SCAN+rVV10": [-7.0, -5.9, -5.0], "rev-vdW-DF2": [-5.4, -4.5, -3.8], "optB88-vdW": [-5.8, -4.8, -4.1], "HSE06-D3(BJ)": [-5.7, -4.7, -4.0], "ωB97M-V": [-7.3, -6.2, -5.3], "spread": [1.9, 1.7, 1.5]}, "at_500_C": "By r²SCAN+rVV10, on H-terminated Si the precursor is taken up by reacting (Si–H* + SiH₃Cl → Si–SiH₃* + HCl), at about 10^-9 s⁻¹. On H-terminated Si every H is taken to stay, but some may leave as H₂ at this temperature, and the uptake at the freed atoms, which is left out, could be far faster and so overturn any lead of the other face's. On SiO₂ the precursor is taken up by reacting (O–H* + SiH₃Cl → O–SiH₃* + HCl), at about 10^-3 s⁻¹. Its calculated uptake is at least tenfold faster on SiO₂ by all 5 methods."}, "run_times": {"about": "Measured hours of all the calculations that this pair draws on, most of which other records share. A card is a GPU.", "programs": ["dft", "dft", "PET-MAD-S 1.6.0", "simple-dftd3 1.7"], "r²SCAN+rVV10": {"core_hours": 97.29}, "rev-vdW-DF2": {"core_hours": 7.48}, "optB88-vdW": {"core_hours": 7.5}, "HSE06-D3(BJ)": {"core_hours": 27.94, "card_hours": 0.01}, "ωB97M-V": {"core_hours": 145.97, "card_hours": 0.02}, "searches, and other runs": {"core_hours": 116.19, "card_hours": 0.14}}}